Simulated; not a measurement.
{"formula": "Y6CoIn2", "space_group": "Imm2", "property": "orbital make-up of the electronic states", "method": {"name": "r²SCAN, with Löwdin's projections of the states", "program": "our DFT code", "known_error": "In our tests on 61 crystals, our DFT code and VASP agreed within 0.05 eV on a centre and 1 point on a share nine times in ten, but another choice of orbitals often changes a share by 10 to 60% of itself, and typically moves a centre by 0.1 eV, or by 0.3 for an early metal's d and 0.7 for a metal's p."}, "notes": ["Our DFT code projects the states on free atoms' orbitals, made orthogonal by Löwdin's method, and our own script averages over energy, so counts and shares are approximate.", "A shell's centre is the mean energy of the middle 80% of its filled states, over all its element's atoms, and its marks are the means around their 10% and 90% points. Its count includes its share of the bonds, so a formally empty shell has one too.", "Energies are from the Fermi level, and states are counted down to −12 eV, or −17 for Y 4d, In 5s and In 5p. A shell may have gaps between its marks, so its centre is a mean and needn't be a level. Weight in a distant band can pull a mark far out, and the centre too.", "Densities of states are of both spins, and are converged to about 5%, except beside narrow peaks and in dips. Those at the Fermi level are averaged over about 0.1 eV, so beside a steep edge they take in its tail.", "The rest of the states lies in shells that aren't named, such as most elements' outer s, or in no orbital, as between the atoms. Most metals' empty p shells aren't projected on, so their neighbours' counts and shares take in part of that weight.", "The d shell of Y is wide enough to take in part of the neighbours' states, so its weight in the filled states and at the Fermi level can be too high.", "These states are calculated without spin–orbit coupling, which would split In 5p.", "The remaining notes are on the crystal's structure and ground state.", "r²SCAN puts the magnetic metals Cr, Fe and Co too low in energy beside many of their compounds, so one that has been made can seem unstable, most of all where that element is among its competing phases.", "r²SCAN can give a metal moments that are too large, or that the real one lacks, and can choose the wrong order."], "caution": "The crystal's structure or ground state is in some doubt; see the notes after the results.", "values": {"filled_shells": {"Y 4d": {"electrons_per_atom": 2.0, "centre_eV": -1.28, "lower_mark_eV": -3.5, "upper_mark_eV": -0.3}, "Co 3d": {"electrons_per_atom": 7.9, "centre_eV": -1.73, "lower_mark_eV": -2.5, "upper_mark_eV": -0.8}, "In 5s": {"electrons_per_atom": 1.2, "centre_eV": -5.61, "lower_mark_eV": -6.7, "upper_mark_eV": -3.4}, "In 5p": {"electrons_per_atom": 2.6, "centre_eV": -1.58, "lower_mark_eV": -3.7, "upper_mark_eV": -0.5}}, "states_at_the_fermi_level_per_eV_per_atom": 0.48, "mean_states_per_eV_per_atom_in_ranges_from_the_fermi_level": {"−1.5 to 0 eV": 1.11, "−0.3 to 0 eV": 0.84, "0 to 0.3 eV": 0.54, "0 to 1.5 eV": 0.96}, "shares_at_the_fermi_level_percent": {"Y 4d": 71, "In 5p": 10, "Co 3d": 7, "In 5s": 1, "the rest": 11}, "states_at_the_fermi_level_per_eV_per_atom_of_its_element": {"Y 4d": 0.51, "Co 3d": 0.29, "In 5s": 0.017, "In 5p": 0.22}}, "structure": {"cell": {"a": 7.766, "b": 14.797, "c": 8.649}, "sites": [["Y", "2a", 0, 0, 0], ["Y", "2b", 0, 0.5, 0.4384], ["Y", "4c", 0.2249, 0, 0.6081], ["Y", "4d", 0, 0.2105, 0.5334], ["Y", "4d", 0, 0.308, 0.0909], ["Y", "8e", 0.2309, 0.3832, 0.7473], ["Co", "2a", 0, 0, 0.3493], ["Co", "2b", 0, 0.5, 0.9265], ["In", "8e", 0.2075, 0.1683, 0.8617]], "relaxed_in": "r²SCAN", "starting_structure": "a calculated one from the Alexandria database"}, "ground_state": {"method": "r²SCAN", "program": "our DFT code", "energy_above_hull_meV_per_atom": 43, "magnetic_order": "ferrimagnetic", "kind_of_order_is_decided_in_this_method": false}, "notes_on_the_results": {"notes": ["Within 1.5 eV of the Fermi level the density of states, per eV and atom and averaged over about 0.1 eV, is highest (1.44) at −0.95 eV. It stays above half of that from −1.58 to −0.12 eV, which reaches beyond those 1.5 eV. Within 1.5 eV of the Fermi level it is lowest (0.46) at +0.05 eV.", "The remaining notes are on the crystal's structure and ground state.", "The crystal's relaxation began in space group P-62m with 9 atoms in the primitive cell, and didn't keep that symmetry.", "The magnetic order is undecided, since the runs disagree on how the lowest states rank.", "Against the structure on which the magnetic orders were first compared, the lowest one's relaxation strains the crystal by up to 3.1% and shifts atoms by up to 0.52 Å.", "Relaxed from the crystal's structure, a start with parallel spins ends as low or lower, so the magnetic order is in doubt."]}, "run_times": {"this_property": ["Our DFT code, r²SCAN single point with density of states (18 atoms, 5×5×5 k-mesh, 10×10×10 k-mesh for the density of states, spin-polarised): 8.3 min on 16 vCPUs (Intel Xeon)."]}}